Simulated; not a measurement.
{"formula": "TaCo3Ga2", "space_group": "P4/mmm", "property": "magnetocrystalline anisotropy and orbital moments", "method": {"name": "r²SCAN with spin–orbit coupling, in the projected form, by second variation, summed by tetrahedra", "program": "dft", "known_error": "On 20 ferromagnetic metals in our tests, given their measured structures and orders, it had the measured easy direction for 16 and the anisotropy constant within a factor of two for 10, but another order can reverse its sign. r²SCAN has no unique form for spins that can tilt. On 60 random magnets with small cells, in the DFT code but with smearing, older PAW data and coarser k-meshes, the spin–orbit part in its multicollinear form, which we trust less, differed from the projected form's by a median of 21%, and had the other sign for 6. In the projected form, second variation came within 10% of self-consistent runs for 56 of the 58 of those that had both."}, "notes": ["In the calculated order, spins are parallel out to 2.87 Å, and opposed in half of the Co1–Co1 pairs at 2.90 Å and in half of the Co2–Co2 pairs at 2.90 Å. An element's sites are numbered as they come in the structure. The real crystal's pattern can be another.", "With so heavy an element, second variation can be a third off a self-consistent result.", "The anisotropy is for 0 K, and includes the dipolar energy. We haven't tested the orbital moments against measurements.", "The remaining notes are on the crystal's structure and ground state.", "r²SCAN puts the magnetic metals Cr, Fe and Co too low in energy beside many of their compounds, so one that has been made can seem unstable, most of all where that element is among its competing phases.", "r²SCAN can give a metal moments that are too large, or that the real one lacks, and can choose the wrong order."], "caution": "The crystal's structure or ground state is in some doubt; see the notes after the results.", "structure": {"cell": {"a": 2.897, "c": 9.063}, "sites": [["Ta", "1a", 0, 0, 0], ["Co", "1d", 0.5, 0.5, 0.5], ["Co", "2h", 0.5, 0.5, 0.1833], ["Ga", "2g", 0, 0, 0.3425]], "relaxed_in": "r²SCAN", "starting_structure": "a calculated one from the Alexandria database"}, "values": {"anisotropy_constant_MJ_per_m3": 0.36, "anisotropy_energy_meV_per_magnetic_atom": 0.056, "easy_axis": "b", "hard_axis": "a", "direction_is_clear_of_the_k_point_error": true, "orbital_moments_μB": {"spins along b": {"Co1": 0.028, "Co2": 0.071}, "spins along c": {"Co1": 0.039, "Co2": 0.073}}}, "ground_state": {"method": "r²SCAN", "program": "dft", "energy_above_hull_meV_per_atom": 108, "magnetic_order": "antiferromagnetic"}, "notes_on_the_results": {"notes": ["Spin–orbit coupling is added to the collinear state by second variation. In r²SCAN the spin moments within atomic spheres are Co1 ±0.83, Co2 ±1.32 μB.", "The easiest direction is b. Spins along c cost 0.056 meV per magnetic atom more, and along a, the hardest, 0.060. The barrier between the first two is K = 0.356 MJ/m³, to within about 0.019 from the k-points and how they are summed. The order has less symmetry than the crystal, and this is for the domain whose spins are reversed by the shortest step along b and kept by that along a.", "In meV per magnetic atom, the energy along c less that along b is made of +0.061 from spin–orbit coupling in second variation with smearing, +0.006 from removing the smearing and −0.011 from the dipolar fields between the atoms (without a sample's shape). Half the change in each element's spin–orbit energy is Ta +0.057, Co −0.017, Ga +0.016. That splits what two elements cause together equally between them, and would add up to the first part if second order were exact.", "Orbital moments are means over a site's atoms, projected on orthogonalised (Löwdin) atomic orbitals, in second variation, and positive where parallel to the atom's spin.", "The dipolar part is summed over the spin density of the run without spin–orbit coupling. It leaves out each atom's field on itself, taking an atom to be all the points that lie nearest to it. With touching spheres as the atoms, it would be −0.010 meV per magnetic atom, in place of −0.011.", "In its projected form, r²SCAN sees the spin density only along the direction that is being tested, so a tilt of the spins away from that direction has no exchange field.", "The finest k-mesh has 2,808 points. The directions' energies are summed on it by tetrahedra, which have no smearing but converge more slowly with the k-mesh. The density, the spin and orbital moments and the elements' shares have a Gaussian smearing of 0.1 eV. The PAW data and the cutoff, of 561 eV, are the defaults of the DFT code.", "The remaining notes are on the crystal's structure and ground state.", "Another structure of this formula, one from Alexandria in space group P-3m1, lies 74 meV per atom below the crystal.", "In its magnetic order, a distortion strains the crystal by up to 2.2%, which is averaged out in the structure that is given."]}, "run_times": {"this_property": ["r²SCAN single point (12 atoms, 351 k-points, spin-polarised): 21 s on 8 vCPUs (Intel Xeon).", "NumPy and SciPy, dipolar sum over the spin density: 4 s on 8 vCPUs (Intel Xeon).", "r²SCAN single point with force-theorem magnetic anisotropy, continued from the converged state (12 atoms, 351 k-points, 2,808-point k-mesh for the non-self-consistent bands, spin-polarised): 3.7 min on 8 vCPUs (Intel Xeon).", "Together these used 33 vCPU-minutes."]}}